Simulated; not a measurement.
{"formula": "NiSe2", "space_group": "P-3m1", "property": "band gap", "method": {"name": "HSE06, without phonons or spin–orbit coupling", "program": "dft", "known_error": "In our tests HSE06 closed several narrow gaps, of up to 0.3 eV, and an optical one of 0.75 eV. A zero can also be false where the real crystal has a lower symmetry."}, "notes": ["The calculation keeps the crystal's symmetry, so it could miss a gap that needs orbitals or charges to order, or atoms to pair."], "caution": "The crystal's structure or ground state is in some doubt; see the notes after the results.", "structure": {"cell": {"a": 3.545, "c": 4.974}, "sites": [["Ni", "1a", 0, 0, 0], ["Se", "2d", "1/3", "2/3", 0.2453]], "relaxed_in": "r²SCAN+rVV10", "starting_structure": "a calculated one from the Open Quantum Materials Database"}, "values": {"band_gap_eV": 0.0}, "ground_state": {"method": "r²SCAN+rVV10", "program": "dft", "energy_above_hull_meV_per_atom": 5, "band_gap_eV": 0.0, "magnetic_order": "none"}, "notes_on_the_results": {"notes": ["The remaining notes are on the crystal's structure and ground state.", "The crystal lies 5 meV per atom above another structure of this formula, a measured one (COD 1537617) in space group Pa-3."]}, "run_times": {"this_property": ["HSE06 single point with band energies (3 atoms, 288 k-points, bands at 5 k-points): 18 s on 16 vCPUs (AMD EPYC).", "HSE06 single point (3 atoms, 288 k-points): 15 s on 16 vCPUs (Intel Xeon).", "Together these used 8.8 vCPU-minutes."]}}